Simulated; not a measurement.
{"series": "The ions of WClₙBr3, in the gas", "what_changes": "the number of Cl ligands, n", "about": "These values are gathered from the members' own records, and the series may have further members that aren't given here. A pair of members is compared in the methods that have both. The methods disagree on it if two put it in opposite orders, each by more than any stated margin, and it's otherwise too close to tell if one is within that margin. Signs are counted likewise. A percentage is null where the mean size is within the margin. Agreement between methods doesn't show that they're right.", "quantities": [{"quantity": "the vertical ionisation energy, in eV", "methods_and_checks": ["Single points in PySCF, in a triple-zeta basis with diffuse functions (quadruple zeta for CCSD(T)), on ωB97X-D3(BJ) structures, with a shared spin–orbit shift and, unless the value is vertical, zero-point energy. A member may never have been made. The check that follows covers only the members that are marked as within it. On 24 measured vertical ionisation energies of transition metals' compounds (d⁰ and d¹⁰ halides and oxides, metallocenes and two carbonyls), ωB97M-V is off by a mean of 0.22 eV (2.3%), which passes the limit of 5% that was set beforehand, as do its trends."], "members": [{"member": "WBr3", "ωB97M-V": 8.28, "PBE0-D3(BJ)": 8.13, "r²SCAN-D4": 7.94, "B2GP-PLYP-D3(BJ)": 7.97, "CCSD(T)": 8.09}, {"member": "WClBr3", "ωB97M-V": 8.25, "PBE0-D3(BJ)": 8.04, "r²SCAN-D4": 7.88, "B2GP-PLYP-D3(BJ)": 7.81, "CCSD(T)": 7.98}, {"member": "WCl2Br3", "note": "ωB97M-V is 0.35 eV from CCSD(T) for this value, so the main value is unsure.", "ωB97M-V": 8.77, "PBE0-D3(BJ)": 8.42, "r²SCAN-D4": 8.16, "B2GP-PLYP-D3(BJ)": 8.16, "CCSD(T)": 8.42}], "agreement": {"margin": 0.05, "all methods": {"on_each_member's_sign": {"agree": 3, "disagree": 0}, "on_each_pair's_order": {"agree": 2, "disagree": 0, "too_close_to_tell": 1}}, "PBE0-D3(BJ) against ωB97M-V": {"on_each_member's_sign": {"agree": 3, "disagree": 0}, "on_each_pair's_order": {"agree": 2, "disagree": 0, "too_close_to_tell": 1}, "mean_difference": -0.237, "mean_absolute_difference_as_percent_of_the_mean_size": 2.8, "mean_absolute_difference_in_changes_between_members_as_percent_of_their_mean_size": 38.5}, "r²SCAN-D4 against ωB97M-V": {"on_each_member's_sign": {"agree": 3, "disagree": 0}, "on_each_pair's_order": {"agree": 2, "disagree": 0, "too_close_to_tell": 1}, "mean_difference": -0.44, "mean_absolute_difference_as_percent_of_the_mean_size": 5.2, "mean_absolute_difference_in_changes_between_members_as_percent_of_their_mean_size": 51.9}, "B2GP-PLYP-D3(BJ) against ωB97M-V": {"on_each_member's_sign": {"agree": 3, "disagree": 0}, "on_each_pair's_order": {"agree": 2, "disagree": 0, "too_close_to_tell": 1}, "mean_difference": -0.453, "mean_absolute_difference_as_percent_of_the_mean_size": 5.4, "mean_absolute_difference_in_changes_between_members_as_percent_of_their_mean_size": 57.7}, "CCSD(T) against ωB97M-V": {"on_each_member's_sign": {"agree": 3, "disagree": 0}, "on_each_pair's_order": {"agree": 2, "disagree": 0, "too_close_to_tell": 1}, "mean_difference": -0.27, "mean_absolute_difference_as_percent_of_the_mean_size": 3.2, "mean_absolute_difference_in_changes_between_members_as_percent_of_their_mean_size": 30.8}}}, {"quantity": "the adiabatic ionisation energy, in eV", "methods_and_checks": ["Single points in PySCF, in a triple-zeta basis with diffuse functions (quadruple zeta for CCSD(T)), on ωB97X-D3(BJ) structures, with a shared spin–orbit shift and, unless the value is vertical, zero-point energy. A member may never have been made. Each ion has the lowest form that any start reached. Other isomers weren't searched for, and may lie lower. The check that follows covers only the members that are marked as within it. On 23 measured adiabatic ionisation energies of transition metals' compounds (small oxides, carbonyls, Cp compounds and three monofluorides), ωB97M-V is off by a mean of 0.22 eV (2.9%), which passes the limit of 5% that was set beforehand, as do its trends."], "members": [{"member": "WBr3", "note": "The singlet of WBr3⁺ lies too close to its triplet to be sure of its spin.", "ωB97M-V": 8.1, "PBE0-D3(BJ)": 7.95, "r²SCAN-D4": 7.79, "B2GP-PLYP-D3(BJ)": 7.82, "CCSD(T)": 7.98}, {"member": "WClBr3", "ωB97M-V": 8.05, "PBE0-D3(BJ)": 7.85, "r²SCAN-D4": 7.73, "B2GP-PLYP-D3(BJ)": 7.68, "CCSD(T)": 7.88}, {"member": "WCl2Br3", "ωB97M-V": 8.59, "PBE0-D3(BJ)": 8.28, "r²SCAN-D4": 8.07, "B2GP-PLYP-D3(BJ)": 8.09, "CCSD(T)": 8.35}], "agreement": {"margin": 0.05, "all methods": {"on_each_member's_sign": {"agree": 3, "disagree": 0}, "on_each_pair's_order": {"agree": 2, "disagree": 0, "too_close_to_tell": 1}}, "PBE0-D3(BJ) against ωB97M-V": {"on_each_member's_sign": {"agree": 3, "disagree": 0}, "on_each_pair's_order": {"agree": 2, "disagree": 0, "too_close_to_tell": 1}, "mean_difference": -0.22, "mean_absolute_difference_as_percent_of_the_mean_size": 2.7, "mean_absolute_difference_in_changes_between_members_as_percent_of_their_mean_size": 29.6}, "r²SCAN-D4 against ωB97M-V": {"on_each_member's_sign": {"agree": 3, "disagree": 0}, "on_each_pair's_order": {"agree": 2, "disagree": 0, "too_close_to_tell": 1}, "mean_difference": -0.383, "mean_absolute_difference_as_percent_of_the_mean_size": 4.6, "mean_absolute_difference_in_changes_between_members_as_percent_of_their_mean_size": 38.9}, "B2GP-PLYP-D3(BJ) against ωB97M-V": {"on_each_member's_sign": {"agree": 3, "disagree": 0}, "on_each_pair's_order": {"agree": 2, "disagree": 0, "too_close_to_tell": 1}, "mean_difference": -0.383, "mean_absolute_difference_as_percent_of_the_mean_size": 4.6, "mean_absolute_difference_in_changes_between_members_as_percent_of_their_mean_size": 40.7}, "CCSD(T) against ωB97M-V": {"on_each_member's_sign": {"agree": 3, "disagree": 0}, "on_each_pair's_order": {"agree": 2, "disagree": 0, "too_close_to_tell": 1}, "mean_difference": -0.177, "mean_absolute_difference_as_percent_of_the_mean_size": 2.1, "mean_absolute_difference_in_changes_between_members_as_percent_of_their_mean_size": 22.2}}}, {"quantity": "the adiabatic electron affinity, in eV", "methods_and_checks": ["Single points in PySCF, in a triple-zeta basis with diffuse functions (quadruple zeta for CCSD(T)), on ωB97X-D3(BJ) structures, with a shared spin–orbit shift and, unless the value is vertical, zero-point energy. A member may never have been made. Each ion has the lowest form that any start reached. Other isomers weren't searched for, and may lie lower. The check that follows covers only the members that are marked as within it. On 36 measured adiabatic electron affinities of transition metals' compounds (mostly oxides and carbonyls, with only two halides), ωB97M-V is off by a mean of 0.20 eV (9.8%), which passes the limit of 12% that was set beforehand, as do its trends."], "members": [{"member": "WBr3", "ωB97M-V": 2.11, "PBE0-D3(BJ)": 2.02, "r²SCAN-D4": 1.95, "B2GP-PLYP-D3(BJ)": 1.95, "CCSD(T)": 2.1}, {"member": "WClBr3", "ωB97M-V": 2.43, "PBE0-D3(BJ)": 2.23, "r²SCAN-D4": 2.06, "B2GP-PLYP-D3(BJ)": 2.16, "CCSD(T)": 2.36}, {"member": "WCl2Br3", "ωB97M-V": 3.71, "PBE0-D3(BJ)": 3.41, "r²SCAN-D4": 3.23, "B2GP-PLYP-D3(BJ)": 3.32, "CCSD(T)": 3.55}], "agreement": {"margin": 0.05, "all methods": {"on_each_member's_sign": {"agree": 3, "disagree": 0}, "on_each_pair's_order": {"agree": 3, "disagree": 0}}, "PBE0-D3(BJ) against ωB97M-V": {"on_each_member's_sign": {"agree": 3, "disagree": 0}, "on_each_pair's_order": {"agree": 3, "disagree": 0}, "mean_difference": -0.197, "mean_absolute_difference_as_percent_of_the_mean_size": 7.2, "mean_absolute_difference_in_changes_between_members_as_percent_of_their_mean_size": 13.1}, "r²SCAN-D4 against ωB97M-V": {"on_each_member's_sign": {"agree": 3, "disagree": 0}, "on_each_pair's_order": {"agree": 3, "disagree": 0}, "mean_difference": -0.337, "mean_absolute_difference_as_percent_of_the_mean_size": 12.2, "mean_absolute_difference_in_changes_between_members_as_percent_of_their_mean_size": 20.0}, "B2GP-PLYP-D3(BJ) against ωB97M-V": {"on_each_member's_sign": {"agree": 3, "disagree": 0}, "on_each_pair's_order": {"agree": 3, "disagree": 0}, "mean_difference": -0.273, "mean_absolute_difference_as_percent_of_the_mean_size": 9.9, "mean_absolute_difference_in_changes_between_members_as_percent_of_their_mean_size": 14.4}, "CCSD(T) against ωB97M-V": {"on_each_member's_sign": {"agree": 3, "disagree": 0}, "on_each_pair's_order": {"agree": 3, "disagree": 0}, "mean_difference": -0.08, "mean_absolute_difference_as_percent_of_the_mean_size": 2.9, "mean_absolute_difference_in_changes_between_members_as_percent_of_their_mean_size": 9.4}}}, {"quantity": "the peak of the total cross section for ionisation by electrons, in Å²", "methods_and_checks": ["The binary-encounter-Bethe (BEB) model, on PySCF's Hartree–Fock orbitals with its threshold moved to DFT's ionisation energy, or on G₀W₀'s levels from ωB97X-D3(BJ). Both have core potentials beyond Ne. On 1 measured peak cross section of a transition metal's compound, BEB on Hartree–Fock's levels is off by 0.30 Å² (2.0%), but that is too few to judge."], "members": [{"member": "WBr3", "BEB on Hartree–Fock's levels": 16.2, "BEB on G₀W₀'s levels": 18.4}, {"member": "WClBr3", "BEB on Hartree–Fock's levels": 18.5, "BEB on G₀W₀'s levels": 21.4}, {"member": "WCl2Br3", "BEB on Hartree–Fock's levels": 21.0, "BEB on G₀W₀'s levels": 24.8}], "agreement": {"BEB on G₀W₀'s levels against BEB on Hartree–Fock's levels": {"on_each_member's_sign": {"agree": 3, "disagree": 0}, "on_each_pair's_order": {"agree": 3, "disagree": 0}, "mean_difference": 2.97, "mean_absolute_difference_as_percent_of_the_mean_size": 16.0, "mean_absolute_difference_in_changes_between_members_as_percent_of_their_mean_size": 33.3}}}, {"quantity": "the mean static electronic polarisability, in Å³", "methods_and_checks": ["ωB97M-V without its VV10 term, in PySCF, with all electrons in x2c-TZVPPall and diffuse functions. The polarisability is the electronic part alone, from the dipole in small static fields. The check that follows covers only the members that are marked as within it. On 16 measured polarisabilities (of hydrides, halides, three metallocenes and OsO4), ωB97M-V is off by a mean of 0.31 Å³ (3.6%), which passes the limit of 6% that was set beforehand, as do its trends."], "members": [{"member": "WBr3", "ωB97M-V": 15.9}, {"member": "WClBr3", "ωB97M-V": 18.9}, {"member": "WCl2Br3", "ωB97M-V": 21.7}]}]}